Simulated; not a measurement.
{"formula": "K6TlF12", "space_group": "R-3", "property": "band gap", "method": {"name": "HSE06, without phonons or spin–orbit coupling, but for the values that name the coupling", "program": "dft", "known_error": "We have no test on such magnets, and in our tests on 44 magnetic insulators of 3d metals HSE06 missed the measured gap by 0.7 eV on average."}, "notes": ["That is with the moments along c, and is only an estimate, since a magnet's band edges may be other states in the two methods.", "Coordinates of k are in the reciprocal axes of the conventional cell.", "The remaining notes are on the crystal's structure and ground state.", "r²SCAN can choose the wrong magnetic order, or give one to a crystal that really has none."], "caution": "The crystal's structure or ground state is in some doubt; see the notes after the results.", "structure": {"cell": {"a": 11.17, "c": 10.273}, "sites": [["K", "18f", 0.0582, 0.4808, 0.321], ["Tl", "3a", 0, 0, 0], ["F", "18f", 0.0397, 0.1835, 0.8908], ["F", "18f", 0.0703, 0.4926, 0.0523]], "relaxed_in": "r²SCAN", "starting_structure": "a calculated one from the Alexandria database"}, "values": {"band_gap_eV": 3.15, "gap_type": "direct", "valence_top_at": "zone-boundary point k = (0, 1, 0.5)", "conduction_bottom_at": "zone-boundary point k = (0, 1, 0.5)", "least_direct_gap_eV": 3.15, "band_gap_with_spin_orbit_eV": 3.1, "sizes_of_the_largest_moments_within_atomic_spheres_μB": {"F": 0.48}}, "ground_state": {"method": "r²SCAN", "program": "dft", "energy_above_hull_meV_per_atom": 34, "band_gap_eV": 1.46, "band_gap_with_spin_orbit_eV": 1.42, "magnetic_order": "ferromagnetic", "kind_of_order_is_decided_in_this_method": false}, "notes_on_the_results": {"notes": ["Both edges belong to the minority spin.", "The gap with spin–orbit coupling is HSE06's, less the 0.05 eV that the coupling takes from the gap in r²SCAN on this structure.", "The remaining notes are on the crystal's structure and ground state.", "The magnetic order is undecided, since the lowest states are too close to rank with confidence."]}, "run_times": {"this_property": ["HSE06 single point with band energies (19 atoms, 3×3×3 k-mesh, bands at 3 k-points, spin-polarised): 77 s on 16 vCPUs (Intel Xeon)."]}}